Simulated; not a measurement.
{"formula": "Co3InSnS2", "space_group": "R-3m", "property": "band gap's change with temperature", "method": {"name": "the non-adiabatic theory of Allen, Heine and Cardona, with r²SCAN's electrons and harmonic phonons from displaced atoms in a supercell, and a learned potential's thermal expansion", "program": "VASP 6.6.1, with our DFT code for the Born charges, the electronic permittivity and the expansion's effect on the gap; UPET 0.3.1 for the learned potentials; phonopy 4.13.0 to test the phonons; and our own scripts for the force constants, the longest polar waves, Fröhlich's estimate and the expansion", "known_error": "In our tests on tetrahedral group IV, III–V and II–VI semiconductors, 12 slopes near 300 K were typically 12% off measurement, mostly too gentle, and 15 zero-point shifts 40% off (most against the values in Miglio et al., arXiv:2011.12765), mostly too large in size, but other crystals may err far more: in LiH the method missed nearly all of the gap's measured fall from 0 to 300 K."}, "notes": ["Each shift, and each change of the cell, is from the static crystal, whose atoms are at rest. A band edge's shift is positive upward in energy. The edges' wave vectors are the ground state's, and a real or warm crystal may order its valleys otherwise. Excitons, spin–orbit coupling and the phonons' anharmonicity are left out.", "The thermal expansion is by the quasi-harmonic approximation to first order, in the learned potential PET-OMAD, on a structure that the potential relaxed and DFT didn't. Its strains are put on the cell that is given, and DFT gives their effect on the gap.", "Such potentials' expansions are typically 10 to 20% off measurement, and sometimes far more, and they often err on which axis expands more.", "The phonons were calculated in one supercell, of 84 atoms and with one wave vector for its electrons, and interpolated to a mesh of 16×16×16, with a correction for longer polar waves.", "The real gap of some compounds of divalent Sn widens with warming. If this is such a crystal, even the slope's sign may be wrong. After our tests, and with our DFT code, this method gave PbTe +0.03 meV/K in all and −0.08 at a fixed lattice, against a measured +0.3 to +0.5 (quoted in arXiv:1809.02643).", "Fröhlich's binding, αħω, is what the field of the polar phonons alone would give a carrier at its band edge, and is only for comparison. Its mass is the square of the mean of √m over directions and over the edge's bands, a polar phonon's energy from the edge.", "A band edge's k is in the reciprocal vectors of the cell that is given.", "The gap at 300 K is the ground state's gap without spin–orbit coupling plus the shift, so it has that gap's error.", "The remaining notes are on the crystal's structure and ground state.", "r²SCAN puts the magnetic metals Cr, Fe and Co too low in energy beside many of their compounds, so this crystal's energy above the hull may be too high."], "caution": "Some of these results are doubtful; see the notes after them.", "values": {"slope_at_300_K_meV_per_K": -0.12, "zero_point_shift_meV": -25, "shift_at_300_K_meV": -50, "change_from_0_to_300_K_meV": -25, "band_gap_at_300_K_in_r²SCAN_eV": 0.2, "by_vibrations_at_a_fixed_lattice": {"slope_at_300_K_meV_per_K": -0.17, "zero_point_shift_meV": -31, "shift_at_300_K_meV": -67}, "by_thermal_expansion": {"slope_at_300_K_meV_per_K": 0.05, "zero_point_shift_meV": 6, "shift_at_300_K_meV": 17}, "valence_edge_at_a_fixed_lattice": {"at": "the zone-boundary point k = (0.5, 0, 0.5)", "slope_at_300_K_meV_per_K": 0.05, "zero_point_shift_meV": 10, "shift_at_300_K_meV": 20}, "conduction_edge_at_a_fixed_lattice": {"at": "the zone-boundary point k = (0, 0.5, 1)", "slope_at_300_K_meV_per_K": -0.12, "zero_point_shift_meV": -21, "shift_at_300_K_meV": -46}, "frohlich_coupling": {"hole": 0.37, "electron": 0.61}, "frohlich_binding_meV": {"hole": 8, "electron": 13}, "frohlich_mass_m_e": {"hole": 1.0, "electron": 3.1}, "mean_electronic_permittivity": 30.4, "mean_static_permittivity": 51.2, "mean_polar_phonon_meV": 21, "mean_phonon_meV": 27, "rms_displacement_along_one_axis_pm": {"S": {"0 K": 4.5, "300 K": 7.1}, "Co": {"0 K": 4.0, "300 K": 7.1}, "In": {"0 K": 3.8, "300 K": 8.5}, "Sn": {"0 K": 3.9, "300 K": 9.4}}, "volume_change_in_a_learned_potential_percent": {"0 K": 0.53, "300 K": 1.36}, "axes_change_at_300_K_in_a_learned_potential_percent": {"a": 0.36, "c": 0.63}}, "structure": {"cell": {"a": 5.252, "c": 13.528}, "sites": [["Co", "9d", 0.5, 0, 0.5], ["In", "3a", 0, 0, 0], ["Sn", "3b", 0, 0, 0.5], ["S", "6c", 0, 0, 0.279]], "relaxed_in": "r²SCAN", "starting_structure": "a calculated one from the Materials Project"}, "ground_state": {"method": "r²SCAN", "program": "our DFT code", "energy_above_hull_meV_per_atom": 34, "band_gap_eV": 0.25, "band_gap_with_spin_orbit_eV": 0.25, "magnetic_order": "none"}, "notes_on_the_results": {"notes": ["A second learned potential, PET-MAD, gives its own expansion, likewise of a structure that it relaxed, which moves the gap by +7 meV at 0 K and +21 meV at 300 K, with a slope of +0.059 meV/K.", "Halving that mesh moves the shifts at 0 and 300 K by 3 and 2 meV, and the slope by 0.02 meV/K.", "The gap is narrower than any on which the supercell's one wave vector has been tested, so that may screen the vibrations wrongly.", "In VASP's runs for the vibrations, the gap between the wave vectors of the ground state's edges is 0.24 eV before any shift.", "The remaining notes are on the crystal's structure and ground state.", "In r²SCAN, a gap as narrow as this crystal's is often half the real one, or less."]}, "run_times": {"this_property": ["Our DFT code, r²SCAN single point, 8 runs (7 atoms, 7×7×7 k-mesh): 5 to 9 s each on 4 vCPUs (AMD EPYC), summing to 56 s.", "Our DFT code, r²SCAN DFPT permittivity and Born charges with their ground state (7 atoms, 7×7×7 k-mesh, further k-points of its own for the field's response): 19 s on 16 vCPUs (AMD EPYC).", "The learned potential PET-OMAD, relaxation, and quasi-harmonic phonons in supercells (7-atom unit cell): 86 s on 4 vCPUs (AMD EPYC).", "Our DFT code, r²SCAN single point with band energies, 9 runs (7 atoms, 6×6×6 k-mesh): from 6 s (bands at 3 k-points) to 16 s (bands at 118 k-points) on 4 vCPUs (AMD EPYC), summing to 1.9 min.", "The learned potential PET-MAD, relaxation, and quasi-harmonic phonons in supercells (7-atom unit cell): 2.1 min on 4 vCPUs (AMD EPYC)."]}}